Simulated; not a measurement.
{"formula": "Gd(SH)3", "space_group": "P6_3/m", "property": "effective masses", "method": {"name": "r²SCAN without spin–orbit coupling or phonons, as the bare bands' conductivity masses, averaged over each edge's carriers at 300 K", "program": "The DFT code and BoltzTraP2 26.3.1"}, "notes": ["A carrier's mass is the harmonic mean over directions.", "The distance to the next band is the least at one k-point, among the states within 0.1 eV of the edge.", "A density-of-states mass is that of one band with both spins which would hold as many carriers.", "Spin–orbit coupling on its heavy atoms can change the masses markedly.", "The moments are held in their order, which a real crystal may have lost at 300 K. Another order, even of nearly the same energy, can halve or double a heavy mass.", "The remaining notes are on the crystal's structure and ground state.", "The gap in r²SCAN is typically 20 to 30% too narrow, by our tests.", "r²SCAN can choose the wrong magnetic order, or give one to a crystal that really has none."], "caution": "Some of these results are doubtful; see the notes after them.", "values": {"electron_mass_mₑ": 14, "electron_masses_by_direction_mₑ": {"in the ab plane": 15, "along c": 12}, "electron_density_of_states_mass_mₑ": 3.6, "effective_density_of_conduction_states_at_300_K_per_cm3": 1.7e+20, "conduction_bottom_at": "Γ", "distance_to_the_next_conduction_band_of_its_spin_eV": 0.02, "distance_to_the_conduction_bottom_of_the_other_spin_eV": 0.08, "hole_mass_mₑ": 0.77, "hole_masses_by_direction_mₑ": {"in the ab plane": 1.2, "along c": 0.44}, "hole_density_of_states_mass_mₑ": 0.77, "effective_density_of_valence_states_at_300_K_per_cm3": 1.7e+19, "valence_top_at": "Γ", "distance_to_the_next_valence_band_of_its_spin_eV": 0.73, "distance_to_the_valence_top_of_the_other_spin_eV": 0.01}, "structure": {"cell": {"a": 7.863, "c": 4.216}, "sites": [["Gd", "2c", "1/3", "2/3", 0.25], ["H", "6h", 0.2499, 0.1128, 0.25], ["S", "6h", 0.405, 0.0851, 0.25]], "relaxed_in": "r²SCAN", "starting_structure": "a calculated one, made by putting other elements into a structure from the Materials Project or the Crystallography Open Database and relaxing it with the learned potential PET-OMat"}, "ground_state": {"method": "r²SCAN", "program": "dft", "energy_above_hull_meV_per_atom": 6, "magnetic_order": "ferromagnetic"}, "notes_on_the_results": {"on_the_method": {"known_error": "We have no test on magnets or on bands as narrow as its electrons', whose masses depend strongly on the functional, and whose real carriers often hop as small polarons."}}, "run_times": {"this_property": ["r²SCAN single point with band energies, 5 runs (14 atoms, 250 k-points, spin-polarised): from 11 s (bands at 36 k-points) to 35 s (bands at 320 k-points) on 16 vCPUs (Intel Xeon), summing to 98 s.", "BoltzTraP2, band interpolation and Boltzmann transport (14 atoms, 18 bands, 211 irreducible k-points): 12 s on 4 vCPUs (AMD EPYC).", "Together these used 27 vCPU-minutes."]}}